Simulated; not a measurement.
{"formula": "InGa3P4", "space_group": "P-43m", "property": "surface energy and band edges", "of": {"face": "(2 1 0)", "termination": "half a plane of Ga, with P at 0.60 Å beneath it as cut"}, "method": {"name": "r²SCAN on a slab, with HSE06 for the band edges that are marked so", "program": "dft", "known_error": "In our tests on ten faces, ionisation energies were on average 0.4 eV off in HSE06 and 0.8 in r²SCAN, and up to 1.1 and 1.7 too low (MgO), and seven faces' affinities 0.3 and 0.4 eV off on average, and up to 0.9 and 1.2; the surface energy is untested."}, "notes": ["The band edges are the crystal's own, and leave out the face's states in the gap.", "The cut leaves half of one plane on each side, and a face that ends in a whole plane can have very different values.", "The cut breaks 8.7 Ga–P (2.38 Å) and 2.9 In–P (2.51 Å) bonds per nm², for the two new faces together.", "The slab is bare and stoichiometric. A learned potential (PET-OMat) chose its cut and starting positions, from which r²SCAN relaxed it, with its middle held. A reconstruction may have been missed.", "The remaining notes are on the crystal's structure and ground state.", "The gap in r²SCAN is typically 20 to 30% too narrow, by our tests."], "caution": "Some of these results are doubtful; see the notes after them.", "values": {"surface_energy_J_per_m2": 1.14, "ionisation_energy_eV": 5.24, "electron_affinity_eV": 3.64, "ionisation_energy_hse06_eV": 5.45, "electron_affinity_hse06_eV": 3.41, "gap_at_face_eV": 1.29, "empty_surface_states_below_conduction_bottom_eV": 0.31, "tensile_surface_stress_averaged_over_directions_N_per_m": 1.5, "outer_atoms_move_out_from_slab_middle_A": {"Ga": {"least": -0.81, "greatest": -0.56}}}, "structure": {"cell": {"a": 5.566}, "sites": [["In", "1a", 0, 0, 0], ["Ga", "3c", 0, 0.5, 0.5], ["P", "4e", 0.2602, 0.2602, 0.2602]], "relaxed_in": "r²SCAN", "starting_structure": "an ordered model of a disordered alloy, made by putting other elements into a structure from the Materials Project or the Crystallography Open Database and relaxing it with the learned potential PET-OMat", "slab": {"atoms": 128, "thickness_A": 19.9, "surface_cell": {"a": 11.13, "b": 12.45, "gamma": 90.0}}}, "ground_state": {"method": "r²SCAN", "program": "dft", "energy_above_hull_meV_per_atom": 25, "magnetic_order": "none"}, "notes_on_the_results": {"notes": ["Relaxing forms new P–P bonds of 2.31 Å.", "It moves Ga atoms by up to 1.7 Å, so the values are of a face that has rearranged, and may no longer end as it was cut.", "Another cut of this face gives 1.08 J/m², as the mean of its two sides.", "Another cut of this face, which the learned potential puts about as low or lower, wasn't calculated to the end or failed a check."]}, "run_times": {"this_property": ["The learned potential PET-OMat, first guess at the structure, which DFT may not use (8 atoms): 8 s on 4 vCPUs (AMD EPYC).", "The learned potential PET-OMat, screening and relaxations of candidate slabs, 3 runs (at most 128 atoms): from 50 s (1 face) to 3.3 min (9 faces) on 16 vCPUs (Intel Xeon), summing to 5.2 min.", "r²SCAN single point, 11 runs (cell with vacuum): from 19 s (40 atoms, 12 k-points) to 3.6 min (64 atoms, 50 k-points) on 16 vCPUs (AMD EPYC), summing to 12 min.", "r²SCAN single point, 11 runs: from 8 s (8 atoms, 80 k-points) to 77 s (8 atoms, 1,350 k-points) on 4 vCPUs (AMD EPYC), summing to 4.0 min.", "r²SCAN relaxation in a fixed cell, 8 runs (cell with vacuum): from 8 s (24 atoms, 9 k-points, 4 steps) to 2.5 min (128 atoms, 4 k-points, 8 steps) on 16 vCPUs (AMD EPYC), summing to 6.2 min.", "r²SCAN single point with band energies, 4 runs (cell with vacuum): from 23 s (32 atoms, 16 k-points, bands at 20 k-points) to 3.9 min (128 atoms, 4 k-points, bands at 12 k-points) on 16 vCPUs (AMD EPYC), summing to 6.9 min.", "r²SCAN single point with band energies (8 atoms, 54 k-points, bands at 1 k-point): 5 s on 4 vCPUs (AMD EPYC).", "HSE06 single point with band energies (8 atoms, 54 k-points, bands at 1 k-point): 12 s on 16 vCPUs (AMD EPYC).", "HSE06 single point, 3 runs (cell with vacuum): from 2.0 min (24 atoms, 9 k-points) to 3.7 min (40 atoms, 3 k-points) on 16 vCPUs (AMD EPYC), summing to 9.5 min.", "HSE06 single point (80 atoms, 2 k-points, cell with vacuum): 36 min on 32 vCPUs (AMD EPYC).", "Together these used 30 vCPU-hours.", "These runs were for 5 cuts of its faces together."]}}